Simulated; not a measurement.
{"kind": "the pinning of a ferroelectric domain wall by a point defect", "material": "PbTiO₃", "phase": "the tetragonal perovskite (P4mm), whose non-polar parent is cubic", "condition": "a bulk crystal with a and b held at SrTiO₃'s measured lattice constant (doi:10.1007/s002690000103) and c relaxed, as in an epitaxial film", "wall": "180° wall on (100)", "defect": "Mn in place of Ti paired with a vacancy of O, neutral", "site": "at (0.5, 0.5, 0.5) and (0.5, 0, 0.5) of the non-polar parent's cell", "method": "Plane-wave PAW DFT at 0 K, with no applied field and no zero-point energy, in our DFT code, whose builds are named with the runs below. The main method is r²SCAN+rVV10, on whose forces the structures were relaxed. The periodic cell has 180 sites and two walls, and is 35 Å long. Its vectors are held at the clean cell's, midway through a step. The defect repeats every 7.8 Å along the wall, one to 65 Å², and every energy is for that area. One wall was put at 4 places, 3.9 Å apart. At each, the defect began on its own site, wherever the switching had carried that, and its diffusion wasn't searched. Deep in a domain the defect lies 9.8 Å or more from either wall. Each time DFT relaxed it, the learned potential PET-MAD then relaxed 11 shaken copies, and DFT tried the lowest other forms that it found, and those from the wall's other places, if any. The ion had lost part of its moment in at least one of the relaxed structures, so each was also relaxed with the cell held in another spin state and then let go, and the lower was kept. A wall's stated distance leaves out any slide or lean of under a fifth of a step. At its lowest place, the host's moves and any empty site count from a clean cell whose wall lies only about there, which can shift them by 0.1 Å or more. A climbing elastic band joins each place to the next. It began on the clean wall's path, and on another too where PET-MAD found a lower one from other orders of the moving rows. The wall was held flat, so that all the rows of atoms in one plane reverse together, and PET-MAD proposed the band's steps. A wall that moves row by row meets lower barriers. The values in r²SCAN, PBEsol, LDA and HSE06 are single points on the main method's structures, which tend to agree better than separate relaxations would. In one test such points' barriers in the LDA and HSE06 changed by 15 mJ/m² with the cell's length, or about a fifth of a typical 180° wall's. Our DFT code's energies are on a shifted 3×3×1 k-mesh, where the relaxations and the images of the bands had 2×2×1, at a cutoff of 540 eV (510 in HSE06). Its search for lower electronic states was on for each of those points, and the defect's were spin-polarised.", "numerical_checks": "For 55 cases in AlN, GaN and ZnO, a cell of 1.5 or 2 times the area, with longer columns, changed 54 bindings by 0.012 eV on average (7% of their mean size, and 0.15 eV at most, though some under 0.04 eV rose by half or more), and one by 0.22 eV, or 46% (GaN's N vacancy with a charge of +3, which took another form in the wider cell). But the barrier through the defect, less the clean wall's, fell in 46 of the 47 that have one, on average by about 100% of its mean size, and in nine enough to change its sign. For three defects in PbTiO₃, at 2.25 times the area, those two changes were 27% and 87%. For six at HfO₂'s Pbca wall, at twice the area, they were 7% and 104%, and for a charged vacancy the second changed sign. At another of HfO₂'s (010) walls three bindings fell by 8 to 38%, most for a charged vacancy that had held the wall partway through a step. So barriers, and such bindings, hold only for the cell that is named. Other walls of fluorites, and the niobates, hadn't been compared so. In 16 cases VASP's bindings on the same structures differed by 4% on average. Three times as many shaken copies changed none of 15 defects in AlN, HfO₂ and PbTiO₃ by over 1 meV, but shakes can miss a lower form altogether. Only fluorites can have had such starts, and the method says if they did. ", "series": ["The 180° wall on (100), in PbTiO₃, a bulk crystal with a and b held at SrTiO₃'s measured lattice constant (doi:10.1007/s002690000103) and c relaxed, as in an epitaxial film, with a defect at (0.5, 0.5, 0.5) and (0.5, 0, 0.5) of the non-polar parent's cell, in a supercell of 180 sites, changing the defect"], "lab_check": "No measured barrier or binding energy was found, nor any directly measured wall energy, so those are unchecked. The check on walls' widths was missed. In the main method PbTiO₃'s 90° wall has a width 2ξ of 3.5 Å, against 10 to 15 Å imaged at room temperature (65 to 77% less), and its energy of 70 mJ/m² is 40% above an estimate from those images (both as quoted in arXiv:cond-mat/0109257). Its 180° wall on SrTiO₃'s lattice goes from −90% to +90% in 1.4 cells, against 2 to 3 (arXiv:2209.01912). BaTiO₃'s 90° wall couldn't be compared, since its unstrained tetragonal phase is unstable at 0 K. PbTiO₃'s c/a is 1.086 in the main method and 1.167 in plain r²SCAN, against 1.064 at room temperature (2 and 10% more; doi:10.1107/S2052520616005114). Fe paired with an oxygen vacancy pins walls more than Nb does, as the hardening of PZT suggests (PMC5458888).", "frame": "The wall lies in the xy plane, with the domain A above it and B below, and a step moves it upwards, so that B grows. From the non-polar parent, A's cations are shifted against its anions towards +x, and B's towards −x, and at a 90° wall both towards +z as well. A row is a line of atoms along x.", "meanings": "The binding energy is how far the lowest of the wall's places lies below the defect deep in the domain that it prefers. It's about zero or negative for a defect that repels the wall. The highest climb is the largest rise from any place to a later one as the wall passes, where steps beyond those calculated are taken to have the clean barrier.", "binding_energy_eV": {"r²SCAN+rVV10": 0.456, "r²SCAN": 0.466, "PBEsol": 0.414, "LDA": 0.477, "HSE06": 0.527}, "energy_deep_in_B_less_that_deep_in_A_eV": {"r²SCAN+rVV10": 0.001, "r²SCAN": 0.001, "PBEsol": 0.001, "LDA": 0.002, "HSE06": 0.001}, "clean_wall's_barrier_eV": {"r²SCAN+rVV10": 0.335, "r²SCAN": 0.348, "PBEsol": 0.336, "LDA": 0.379, "HSE06": 0.417}, "barrier_of_the_step_through_the_defect_upwards_and_downwards_eV": {"r²SCAN+rVV10": [0.11, 0.11], "r²SCAN": [0.117, 0.117], "PBEsol": [0.116, 0.117], "LDA": [0.141, 0.141], "HSE06": [0.159, 0.159]}, "highest_climb_to_pass_the_defect_upwards_and_downwards_eV": {"r²SCAN+rVV10": [0.791, 0.791], "r²SCAN": [0.815, 0.815], "PBEsol": [0.75, 0.75], "LDA": [0.858, 0.856], "HSE06": [0.945, 0.944]}, "agreement": "The methods agree on the sign of the defect's binding energy to the wall, and span 21% of the largest value. The methods agree on the sign of the barrier of the step through the defect, as the mean of its two directions, less the clean wall's, and span 15% of the largest value. The methods agree on the sign of the highest climb to pass the defect, in the harder direction, less the clean wall's barrier, and span 21% of the largest value.", "as_the_wall_passes": {"states": ["defect deep in A", "wall 5.9 Å below the pair's middle", "top of band 1", "wall 2.0 Å below the pair's middle", "top of band 2", "wall 2.0 Å above the pair's middle", "top of band 3", "wall 5.9 Å above the pair's middle", "defect deep in B"], "energies_eV": {"r²SCAN+rVV10": [0.0, -0.095, -0.025, -0.456, -0.345, -0.456, -0.024, -0.095, 0.001], "r²SCAN": [0.0, -0.098, -0.022, -0.466, -0.35, -0.466, -0.022, -0.097, 0.001], "PBEsol": [0.0, -0.088, 0.001, -0.414, -0.297, -0.414, 0.002, -0.087, 0.001], "LDA": [0.0, -0.104, -0.016, -0.477, -0.336, -0.477, -0.015, -0.102, 0.002], "HSE06": [0.0, -0.108, -0.016, -0.527, -0.368, -0.527, -0.015, -0.107, 0.001]}}, "in_r²SCAN+rVV10": {"clean_wall_energy_mJ_per_m2": 177, "single_domain": {"lattice_Å": {"a": 3.905, "c": 4.133}, "tensile_stress_GPa": {"a": 1.4, "c": 0.0}, "change_of_polarisation_as_the_wall_passes_by_Berry_phases_µC_per_cm2": 180.6}, "deep_in_A": {"Mn in place of Ti": {"distances_to_the_nearest_counter_ions_Å": [2.02, 2.02, 2.04, 2.04, 2.34, 4.11], "Bader_charge": 1.48, "moment_µB": 4.36}, "a vacancy of O": {"distances_of_the_nearest_counter_ions_from_the_empty_site_Å": [1.95, 2.14, 2.72, 2.72, 3.14, 3.15]}, "from_the_first_part_to_the_second_Å": [-0.31, 1.93, 0.0], "furthest_move_of_a_host_atom": "Pb, by 0.28 Å"}, "deep_in_B": {"Mn in place of Ti": {"distances_to_the_nearest_counter_ions_Å": [2.02, 2.02, 2.04, 2.04, 2.34, 4.11], "Bader_charge": 1.48, "moment_µB": 4.36}, "a vacancy of O": {"distances_of_the_nearest_counter_ions_from_the_empty_site_Å": [1.95, 2.14, 2.72, 2.72, 3.14, 3.15]}, "from_the_first_part_to_the_second_Å": [0.31, 1.93, 0.0], "furthest_move_of_a_host_atom": "Pb, by 0.28 Å"}, "at_the_lowest_of_the_wall's_places": {"Mn in place of Ti": {"distances_to_the_nearest_counter_ions_Å": [2.01, 2.01, 2.02, 2.16, 2.21, 4.05], "Bader_charge": 1.49, "moment_µB": 4.37}, "a vacancy of O": {"distances_of_the_nearest_counter_ions_from_the_empty_site_Å": [1.9, 2.15, 2.76, 2.9, 2.98, 3.08]}, "from_the_first_part_to_the_second_Å": [-0.14, 1.9, 0.0], "furthest_move_of_a_host_atom": "Pb, by 0.32 Å"}}, "from_the_last_filled_level_to_the_first_empty_one_on_the_k-mesh_deep_in_A_deep_in_B_and_at_the_lowest_place_eV": {"r²SCAN+rVV10": [0.88, 0.87, 0.92], "HSE06": [2.32, 2.32, 2.37], "with_the_walls_and_no_defect": {"r²SCAN+rVV10": 2.45, "HSE06": 3.34}}, "structure_in_r²SCAN+rVV10": {"about": "The atoms within 3.9 Å of the first-named part of the defect at the lowest of the wall's places, in Å from it.", "atoms": ["Mn 0.000 0.000 0.000", "O 0.120 0.053 -2.008", "O -0.214 0.083 2.001", "O -0.015 -2.024 0.005", "O 2.159 -0.092 -0.029", "O -2.212 -0.097 -0.029", "Pb 2.005 -1.646 -1.883", "Pb -1.942 -1.689 1.948", "Pb -2.267 -1.716 -1.969", "Pb -1.910 1.998 2.113", "Pb 1.973 2.150 -1.966", "Pb 2.345 -1.849 1.884", "Pb 2.265 2.091 1.915", "Pb -2.257 2.057 -2.082", "Ti 0.012 -3.766 -0.002", "Ti -0.152 0.033 -3.867", "Ti 0.151 -0.004 3.877"]}, "run_times": ["r²SCAN+rVV10 relaxation of the unit cell in our DFT code, with starts or steps proposed by the learned potential PET-MAD, and its Berry phases, 2 runs (5 atoms): 31 to 37 s each on 8 vCPUs (AMD EPYC).", "r²SCAN+rVV10 relaxations and elastic bands of a clean wall in our DFT code, with starts or steps proposed by the learned potential PET-MAD (45 atoms): 1,074 s on 8 vCPUs (AMD EPYC).", "r²SCAN+rVV10 single points in our DFT code, with a search for lower electronic states (45 atoms): 263 s on 8 vCPUs (AMD EPYC).", "r²SCAN+rVV10 relaxations and elastic bands of the clean wall in the defect's cell, in our DFT code, with starts or steps proposed by the learned potential PET-MAD (180 atoms): 1,722 s on 60 vCPUs (Intel Xeon).", "r²SCAN+rVV10 relaxations of the defect with the wall at one place, in our DFT code, with starts or steps proposed by the learned potential PET-MAD, 6 runs (179 atoms): 448 to 1,281 s each on 32 vCPUs (AMD EPYC 9755, Intel Xeon).", "r²SCAN+rVV10 relaxations of the defect in our DFT code, held in another spin state and then let go, 6 runs (179 atoms): 610 to 1,443 s each on 32 vCPUs (Intel Xeon).", "r²SCAN+rVV10 relaxations in our DFT code, where the defect's forms at the wall's places differed, from each other's: 7 s on 32 vCPUs (Intel Xeon).", "r²SCAN+rVV10 elastic bands of one step of the wall, in our DFT code, with starts or steps proposed by the learned potential PET-MAD, 3 runs (179 atoms): 1,565 to 2,112 s each on 32 vCPUs (AMD EPYC 9755, Intel Xeon).", "r²SCAN+rVV10 single points in our DFT code, with a search for lower electronic states, 2 runs (179 to 180 atoms): 710 to 1,761 s each on 32 vCPUs (AMD EPYC).", "r²SCAN single points in our DFT code, with a search for lower electronic states, 2 runs (179 to 180 atoms): 1,434 to 3,825 s each on 32 vCPUs (Intel Xeon).", "PBEsol single points in our DFT code, with a search for lower electronic states, 2 runs (179 to 180 atoms): 201 to 1,656 s each on 32 vCPUs (AMD EPYC).", "LDA single points in our DFT code, with a search for lower electronic states, 2 runs (179 to 180 atoms): 317 to 3,053 s each on 32 vCPUs (AMD EPYC, Intel Xeon).", "HSE06 single points in our DFT code, with a search for lower electronic states, 2 runs (179 to 180 atoms): 248 to 1,133 s each on one H100."]}